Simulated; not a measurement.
{"formula": "BeSe", "space_group": "F-43m", "property": "relaxed structure and ground state", "method": {"name": "PBEsol", "program": "dft", "in_general": "The crystal is relaxed with density functional theory in a plane-wave PAW code, using PBEsol, a GGA functional, with spin. DFT starts from a learned potential's guess (PET-MAD or PET-OMat) where that lies near the starting structure, and from the starting structure too where the guess goes far. A few collinear magnetic orders are tried wherever a moment survives, and the relaxation keeps the starting symmetry unless such an order lowers it. All this is at 0 K, for perfectly ordered crystals, without zero-point energy, spin–orbit coupling, a Hubbard U or long-range dispersion forces."}, "values": {"volume_Å3_per_atom": 16.87, "density_g_per_cm3": 4.33, "formation_energy_eV_per_atom": -0.803, "band_gap_eV": 2.47, "least_direct_gap_eV": 4.28, "magnetic_order": "none"}, "structure": {"cell": {"a": 5.129}, "sites": [["Be", "4a", 0, 0, 0], ["Se", "4c", 0.25, 0.25, 0.25]], "relaxed_in": "PBEsol", "starting_structure": "a calculated one from the Materials Project", "before_relaxation": {"space_group": "F-43m", "cell": {"a": 5.168}, "sites": [["Be", "4a", 0, 0, 0], ["Se", "4c", 0.25, 0.25, 0.25]]}}, "notes_on_the_results": {"notes": ["Relaxed BeSe: space group F-43m, 2 atoms in the primitive cell, 16.87 Å³ per atom, 4.33 g/cm³", "Neighbours: Be has 4 Se at 2.22 Å [BeSe₄ tetrahedron]. Se has 4 Be at 2.22 Å. The shortest Be–Be distance is 3.63 Å.", "Formation energy: −0.803 eV per atom, from hcp Be (space group P6_3/mmc) and trigonal Se (space group P3_121).", "Magnetism: no moments survive from a start with parallel spins.", "Band gap (PBEsol): 2.47 eV, indirect, from Γ to X. The least direct gap is 4.28 eV, at Γ."]}, "run_times": {"this_calculation": ["PBEsol single point, 2 runs (2 atoms): 1 s (7×7×7 k-mesh, spin-polarised) and 2 s (10×10×10 k-mesh) on 4 vCPUs.", "PBEsol relaxation (2 atoms, 7×7×7 k-mesh, 4 steps): 1 s on 4 vCPUs (AMD EPYC).", "PBEsol single point with band energies, 3 runs (2 atoms, 7×7×7 k-mesh): from 1 s (bands at 72 k-points) to 1 s (bands at 11 k-points) on 4 vCPUs (AMD EPYC), summing to 3 s.", "Together these used 28 vCPU-seconds."]}}